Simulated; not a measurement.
{"material": "amorphous Sn₇Se₇₄S₁₉", "family": "selector and phase-change alloys", "design": {"base": "Se", "second": "Sn", "second_percent": 7, "third": "S", "third_percent": 19, "fourth": null, "fourth_percent": 0}, "nominal_atomic_percent": {"S": 19.0, "Se": 74.0, "Sn": 7.0}, "method": "One cell of this glass, which learned potentials quenched from the melt and DFT then relaxed. One cell's values scatter about the glass's. The melts were cooled under a load, which was chosen to bring six trial glasses near their measured densities. So fast a quench leaves more disorder than a real glass has, and the composition may really crystallise or unmix. VASP then calculated the cells in r²SCAN+rVV10 at one k-point, without spin. A cell counts as relaxed if no force is over 0.15 eV/Å. A learned potential proposes how the ions follow a strain or a field, and directions in which it slides are pinned. That can leave one cell's modulus a fifth too high. The moduli are Voigt's averages, an upper bound. Neighbours are counted within 0.4 Å of the sum of their covalent radii but not across four-membered rings, and their means are over the atoms. The mean bond length averages each kind of bond's median. The formation energy is from the elements' crystals and molecules, whose runs had their own cutoff and k-meshes, with no correction. The electrons' responses are plain r²SCAN's. The spectrum is of independent electrons on a finer mesh, with the empty bands raised by HSE06's shift. Tauc's line is fitted where α is 100,000 to 400,000 per cm. The index is at 1550 nm, from that spectrum alone. The index leaves out the defects' absorption, below the Tauc gap or under 0.25 eV in r²SCAN. A nearly gapless cell's index can be a fifth from the others'.", "check_against_measurements": {"summary": "Against measurements on chalcogenide films and glasses, this method's mean error, and its root-mean-square error in a change, were: density 3% low and 4% (32 cases, and 1 with no value); Young's modulus 14% low and 20% (32 cases); index 7% high and 11% (18 cases); dielectric constant κ 4% high and 24% (8 cases, and 2 with no value); Tauc gap 22% low and 29% (27 cases). Over amorphous materials of all sorts, they were 1% high and 2% for 50 bond lengths, and 1% high and 13% for 53 coordination numbers. Between like materials the Tauc gap did no better than predicting no change. There were too few cases to judge dielectric constant κ. No formation energy or thermal conductivity was compared.", "properties": {"density": {"bar": "met", "least_change_taken_as_resolved": "10%"}, "Young's modulus": {"bar": "missed, with an error in a change of 20%, against a bar of 13% and 44% for predicting no change", "least_change_taken_as_resolved": "22%"}, "refractive index": {"bar": "missed, with an error in a change of 11%, against a bar of 3.5% and 22% for predicting no change", "least_change_taken_as_resolved": "13%"}, "mean bond length": {"bar": "missed, with an error in a change of 2.7% among films, against a bar of 2% and 22% for predicting no change", "least_change_taken_as_resolved": "4%"}, "mean coordination number": {"bar": "missed, with an error in a change of 13% (15% among films), against a bar of 10% and 69% for predicting no change", "least_change_taken_as_resolved": "17%"}}, "failed": {"Tauc gap, between like materials": "an error in a change of 29%, against a bar of 9% and 24% for predicting no change"}}, "atoms_in_the_cell": {"S": 19, "Se": 74, "Sn": 7}, "density_g_per_cm3": 4.022, "youngs_modulus_gpa": 11.126, "mean_coordination": 2.16, "mean_bond_length_angstrom": 2.371, "formation_energy_ev_per_atom": 0.034, "bulk_modulus_gpa": 9.16, "shear_modulus_gpa": 4.287, "failures": [], "structure_from_the_learned_potential": {"cubic_cell_side_angstrom": 14.479, "positions_angstrom": {"S": [[5.011, 2.103, 9.134], [13.791, 2.701, 6.986], [13.336, 1.178, 2.51], [9.104, 2.531, 6.099], [6.725, 10.867, 14.387], [12.942, 13.742, 5.322], [11.069, 3.551, 8.76], [1.432, 11.866, 1.928], [2.262, 12.353, 10.896], [4.917, 12.074, 3.164], [9.394, 4.942, 3.824], [4.016, 6.661, 6.145], [1.963, 2.571, 3.374], [6.507, 8.333, 4.505], [10.984, 6.5, 9.906], [3.363, 3.665, 4.379], [12.638, 9.741, 0.914], [1.251, 3.606, 1.723], [3.327, 8.868, 0.144]], "Se": [[6.112, 0.703, 0.617], [2.383, 0.629, 6.522], [3.826, 8.387, 7.512], [12.676, 13.454, 10.896], [12.742, 6.063, 6.246], [12.382, 2.14, 12.328], [2.552, 14.216, 13.982], [3.164, 6.737, 0.669], [10.55, 8.994, 7.371], [12.828, 11.996, 9.096], [11.492, 5.731, 13.553], [8.699, 7.909, 1.285], [13.726, 4.369, 2.277], [2.538, 12.053, 13.096], [0.238, 0.349, 13.754], [1.366, 6.63, 4.127], [7.306, 6.139, 10.317], [7.436, 14.262, 4.434], [13.747, 10.846, 13.839], [9.06, 2.806, 2.804], [14.266, 4.781, 10.828], [3.891, 14.007, 3.139], [8.214, 3.204, 7.981], [7.641, 11.204, 10.895], [7.051, 0.067, 13.033], [14.103, 9.927, 4.137], [9.055, 0.322, 6.118], [2.719, 9.945, 6.163], [13.386, 7.044, 13.131], [8.549, 7.63, 7.164], [11.785, 0.661, 3.917], [6.085, 6.357, 5.448], [12.64, 11.053, 2.699], [1.098, 14.096, 8.156], [13.385, 13.969, 0.942], [1.343, 0.982, 10.074], [10.381, 2.915, 0.965], [8.962, 3.246, 11.847], [1.676, 8.882, 11.216], [14.114, 6.68, 2.636], [4.845, 2.641, 0.144], [3.152, 7.051, 11.419], [12.175, 1.76, 8.211], [11.618, 12.089, 5.84], [5.916, 2.832, 7.297], [8.313, 10.859, 3.832], [10.588, 9.774, 11.339], [6.14, 6.558, 13.619], [2.315, 5.748, 13.121], [5.813, 11.014, 12.358], [9.736, 9.737, 2.382], [4.934, 8.611, 3.008], [3.853, 11.327, 9.78], [4.049, 3.92, 10.014], [1.71, 13.231, 3.633], [2.698, 4.581, 8.24], [1.529, 9.83, 2.715], [4.528, 14.067, 6.47], [5.367, 3.007, 3.667], [0.407, 6.895, 6.365], [7.089, 8.022, 8.91], [5.735, 4.173, 1.674], [10.191, 6.217, 2.331], [11.432, 7.909, 5.53], [8.536, 13.057, 2.814], [0.073, 8.564, 9.53], [6.668, 11.181, 7.065], [10.812, 12.593, 7.974], [8.883, 4.14, 13.99], [9.377, 0.225, 13.162], [14.467, 3.223, 12.575], [8.083, 7.033, 12.316], [9.971, 12.645, 14.214], [7.724, 13.454, 10.173]], "Sn": [[4.649, 11.531, 5.544], [5.812, 8.694, 0.542], [11.303, 4.365, 11.217], [0.668, 3.189, 8.938], [11.673, 11.722, 12.539], [12.445, 8.055, 10.977], [5.648, 12.916, 8.705]]}}, "structure_relaxed_by_dft": {"cubic_cell_side_angstrom": 14.434, "positions_angstrom": {"S": [[4.975, 2.135, 9.037], [13.634, 2.523, 6.942], [13.422, 1.107, 2.538], [9.133, 2.686, 6.153], [6.992, 10.618, 14.231], [12.975, 13.503, 5.282], [11.004, 3.372, 8.869], [1.486, 11.826, 1.916], [2.263, 12.283, 11.079], [4.941, 12.17, 3.123], [9.506, 5.069, 3.887], [3.978, 6.792, 6.203], [2.069, 2.541, 3.477], [6.43, 8.416, 4.332], [10.431, 6.258, 10.012], [3.435, 3.65, 4.505], [12.555, 9.66, 0.883], [1.5, 3.523, 1.73], [3.559, 9.14, 14.006]], "Se": [[6.234, 0.734, 0.92], [2.155, 0.465, 6.58], [3.747, 8.525, 7.552], [12.562, 13.352, 10.947], [12.755, 5.817, 5.973], [12.464, 2.09, 12.395], [2.75, 14.401, 13.993], [2.291, 7.475, 0.16], [10.769, 8.8, 7.374], [12.737, 11.836, 9.185], [11.322, 5.672, 13.548], [8.754, 7.976, 1.376], [13.9, 4.238, 2.084], [2.784, 12.189, 13.242], [0.422, 0.457, 13.697], [1.473, 6.61, 3.982], [6.832, 6.391, 10.073], [7.506, 14.382, 4.531], [13.758, 10.657, 13.754], [9.134, 2.896, 3.025], [14.077, 4.814, 10.701], [3.853, 14.071, 3.21], [8.134, 3.375, 7.961], [7.761, 11.688, 10.739], [7.249, 14.263, 13.435], [14.105, 9.694, 4.005], [9.242, 0.476, 6.126], [2.665, 10.057, 6.145], [13.18, 7.023, 12.97], [8.592, 7.755, 7.053], [11.858, 0.558, 3.902], [6.031, 6.529, 5.418], [12.742, 10.991, 2.675], [0.983, 13.971, 8.33], [13.491, 13.953, 0.869], [1.297, 1.028, 10.145], [10.448, 2.79, 1.171], [8.955, 2.866, 11.99], [1.133, 8.808, 10.779], [14.139, 6.586, 2.543], [5.022, 2.649, 0.238], [2.876, 7.259, 10.981], [12.036, 1.575, 8.213], [11.567, 11.925, 5.846], [5.867, 2.966, 7.226], [8.223, 11.039, 3.853], [10.324, 9.736, 11.369], [6.394, 6.287, 13.612], [2.562, 5.866, 12.813], [6.09, 10.821, 12.177], [9.74, 9.681, 2.787], [4.896, 8.62, 2.777], [3.741, 11.184, 9.869], [3.931, 3.897, 9.938], [1.667, 13.219, 3.622], [2.565, 4.501, 8.135], [1.738, 9.835, 2.739], [4.429, 14.055, 6.473], [5.451, 3.088, 3.767], [0.495, 6.488, 6.271], [7.19, 8.334, 8.812], [5.772, 4.279, 1.769], [10.197, 6.256, 2.235], [11.58, 7.825, 5.439], [8.492, 13.229, 2.802], [13.919, 8.225, 9.182], [6.613, 11.206, 7.074], [10.783, 12.513, 7.98], [8.888, 3.875, 14.083], [9.58, 0.014, 13.447], [0.059, 3.32, 12.477], [8.146, 6.613, 12.026], [10.227, 12.402, 0.092], [7.035, 13.904, 10.214]], "Sn": [[4.639, 11.564, 5.481], [5.847, 8.516, 0.347], [11.164, 4.16, 11.313], [0.522, 3.145, 8.889], [11.644, 11.55, 12.572], [11.993, 7.857, 10.872], [5.357, 12.802, 8.656]]}}, "run_times": ["melt and quench on a learned NEP in LAMMPS, and an anneal on PET-MAD-S 1.6, 6 runs (100 atoms): 796 to 1,321 s each on 4 vCPUs (AMD EPYC, Intel Xeon).", "r²SCAN+rVV10 relaxation in VASP, 6 runs (100 atoms): 1,317 to 3,665 s each on 16 vCPUs (AMD EPYC, Intel Xeon).", "r²SCAN response to a field in VASP, 4 runs (100 atoms): 1,843 to 4,158 s each on 16 vCPUs (AMD EPYC, Intel Xeon).", "r²SCAN+rVV10 force constants in VASP, 4 runs (100 atoms): 521 to 1,025 s each on 16 vCPUs (AMD EPYC, Intel Xeon).", "r²SCAN+rVV10 elastic constants in VASP, 6 runs (100 atoms): 988 to 2,553 s each on 16 vCPUs (AMD EPYC, Intel Xeon).", "HSE06 levels in VASP, 4 runs (100 atoms): 239 to 290 s each on 16 vCPUs (AMD EPYC).", "r²SCAN optical spectrum in VASP, 4 runs (100 atoms): 475 to 911 s each on 16 vCPUs (AMD EPYC, Intel Xeon)."]}